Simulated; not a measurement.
{"formula": "CrSi", "space_group": "P2_13", "property": "relaxed structure and ground state", "method": {"name": "PBEsol", "program": "VASP 6.6.1", "in_general": "The crystal is relaxed with density functional theory in VASP, a plane-wave PAW code, using PBEsol, a GGA functional, with spin. DFT starts from a learned potential's guess (PET-MAD or PET-OMat) where that lies near the starting structure, and from the starting structure too where the guess goes far. A few collinear magnetic orders are tried wherever a moment survives, and the relaxation keeps the starting symmetry unless such an order lowers it. All this is at 0 K, for perfectly ordered crystals, without zero-point energy, spin–orbit coupling, a Hubbard U or long-range dispersion forces. VASP gives the energies, forces and stresses, and our own optimiser moves the atoms and the cell, with the stress corrected for the finite cutoff."}, "values": {"volume_Å3_per_atom": 11.78, "density_g_per_cm3": 5.65, "formation_energy_eV_per_atom": -0.367, "band_gap_eV": 0.0, "magnetic_order": "none"}, "structure": {"cell": {"a": 4.55}, "sites": [["Cr", "4a", 0.1121, 0.1121, 0.1121], ["Si", "4a", 0.4022, 0.4022, 0.4022]], "relaxed_in": "PBEsol", "starting_structure": "a measured one from the Crystallography Open Database", "before_relaxation": {"space_group": "P2_13", "cell": {"a": 4.62}, "sites": [["Cr", "4a", 0.114, 0.114, 0.114], ["Si", "4a", 0.404, 0.404, 0.404]]}}, "measured": ["Measured at an unlisted temperature: a = 4.620 Å (Arkiv foer Kemi, Mineralogi och Geologi, A 11, 1, 1934; COD 1010034). Cells that old were often given in kX units, and so may be 0.2% too short. The relaxed volume is 4.5% smaller. In the measured cell, the relaxed fractional coordinates put every atom within 0.02 Å of its measured place."], "notes_on_the_results": {"notes": ["Relaxed CrSi: space group P2_13, 8 atoms in the primitive cell, 11.78 Å³ per atom, 5.65 g/cm³", "Neighbours: Cr has 7 Si (1 at 2.29, 3 at 2.41 and 3 at 2.53 Å) and 6 Cr at 2.79 Å. Si has 7 Cr (1 at 2.29, 3 at 2.41 and 3 at 2.53 Å). The shortest Si–Si distance is 2.81 Å.", "Formation energy: −0.367 eV per atom, from bcc Cr (space group Im-3m) and Si (space group Fd-3m).", "Magnetism: no moments. No lower state came from starting with parallel or opposed spins. The first, coarse run had moments, which died in the relaxation.", "Band gap (PBEsol): none, so it is a metal. The density of states at the Fermi level, averaged over about 0.1 eV, is 1.08 per eV per atom."]}, "run_times": {"this_calculation": ["VASP, PBEsol single point, 9 runs (8 atoms): from 16 s (256 k-points, light settings) to 1.8 min (250 k-points, spin-polarised, light settings) on 16 vCPUs (AMD EPYC), summing to 6.4 min.", "VASP, PBEsol single point, 9 runs (16 atoms, spin-polarised, light settings): from 82 s (5×5×5 k-mesh) to 2.9 min (128 k-points) on 32 vCPUs, summing to 18 min.", "The learned potential PET-OMat, finite-difference Hessian to precondition DFT's relaxation, 7 runs (8 atoms): 8 to 10 s each on 4 vCPUs (Intel Xeon), summing to 60 s.", "VASP, PBEsol relaxation, 7 runs (8 atoms): from 53 s (250 k-points, spin-polarised, 3 steps) to 6.6 min (250 k-points, spin-polarised, 7 steps) on 16 vCPUs, summing to 21 min.", "VASP, PBEsol single point with band energies (8 atoms, 432 k-points, bands at 69 k-points): 43 s on 16 vCPUs (AMD EPYC).", "Together these used 17 vCPU-hours."]}}